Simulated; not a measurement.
{"material": "amorphous Al₁O₁.₂₉N₀.₁₄ on GaAs", "family": "amorphous insulators on silicon, germanium and other cubic channels", "design": {"channel": "GaAs", "host": "Al", "guest": null, "share": 0.2, "nitrogen": 0.1}, "what": "one periodic stack of amorphous Al₁O₁.₂₉N₀.₁₄ and GaAs(001), with two interfaces", "formula": "Al66Ga48As40N10O96", "method": "A stack is periodic, with two abrupt interfaces on GaAs(001), and has no native oxide, interlayer, hydrogen or fixed charge. Both of the channel's faces end in Ga. The insulator has just enough extra anions to take the electrons of the faces' cut bonds. The insulator was melted and quenched between the faces by the learned potential PET-MAD, with every mass set to 25 u, under restraints that keep the channel whole, its back bonds free of anions, the anions apart and the film unpolarised. Then r²SCAN relaxed it for up to about eight steps at one k-point, with the channel's inner planes held, and lined up the two sides by the potentials at their atoms. The insulator's edges are medians over 6 cells of the glass alone, which PET-MAD quenched and r²SCAN relaxed. They are from PBE0 with 1/ε∞ of exact exchange, in one snapshot of PET-MAD's zero-point and 300 K vibrations. The channel's edges are HSE06's at r²SCAN's lattice, with the valence edge raised as spin–orbit coupling raises r²SCAN's. The code is our DFT code, but for the channel's lattice and spin–orbit shift and the glass's ε∞, which are VASP's.", "check_against_measurements": {"summary": "This method failed its check, against internal photoemission from one group on 12 channels and photoemission from seven groups on silicon. Between channels, a change in the insulator's conduction edge over the channel's valence edge was 0.68 eV off (root mean square), where 0.5 was allowed and predicting no change gives 0.70. A change of insulator was 0.69 eV off for electrons, against 0.64, and 0.87 for holes, against 0.92. Without silica, both were about twice as far off as predicting no change. Against internal photoemission, the conduction edges of insulators other than silica lay 0.5 eV too low on silicon, on average, and 0.5 eV too high on germanium. Barriers for holes were 0.7 eV too high on average, and Al₂O₃'s and HfO₂'s on silicon 0.9 to 2.3 eV too high. Nine of the alloy channels weren't compared, SiGe among them. The channel's gap, which the barrier for electrons subtracts, is unchecked, as are the density, the permittivity and the bonds.", "properties": {}}, "caveats": ["The potential feels no long-range field, and it sets where the ions near the interface end up, and so the interface's dipole. Melting eight pairs again in r²SCAN moved their mean barriers by up to 0.7 eV, and the standard errors leave that out.", "A stack has a gap if r²SCAN gives it over 0.3 eV at its one k-point. The others are averaged in, and the mean is unsound if they are the majority.", "By our own rule, a cell is partly crystallised if its cations' strongest Bragg peak is over half a perfect crystal's. Glassy ones have 0.15 to 0.4 of it, and some lie between.", "The hybrid's gaps of these glasses can miss those of real films by about 2 eV either way. Silica's is 9.9 eV against a measured 8.9 (Afanas'ev and Stesmans, 2000)."], "against_photoemission": "This very pair wasn't compared. In the check's Al₂O₃ on GaAs, the insulator's conduction edge over the channel's valence edge is 0.12 eV below one group's measured value, and the barrier for holes is 1.19 eV above what follows from that group's gap of the insulator. Nitrogen moves the valence edge, and this design may miss by another amount.", "this_stack": {"electron_barrier_ev": 1.638, "hole_barrier_ev": 3.61, "r2scan_gap_at_one_k_point_ev": 1.666}, "mean_of_all_stacks": {"electron_barrier_ev": 2.132, "hole_barrier_ev": 3.115, "percent_with_a_gap": 90.0}, "partly_crystallised": false, "strongest_bragg_peak_of_the_cations": 0.235, "mean_atom_of_the_channel_faces": {"bonds_to_insulator_anions": 1.938, "bonds_to_insulator_cations": 0.312, "bonds_along_the_face": 0.0, "share_with_under_four_bonds": 0.062}, "largest_force_left_ev_angstrom": 0.035, "quench_ps": 14.1, "structure_from_learned_potential": {"lattice_angstrom": [[11.336, 0.0, 0.0], [0.0, 11.336, 0.0], [0.0, 0.0, 32.525]], "sites_fractional": [["Ga", 0.0253, 0.0141, 0.4325], ["Ga", 0.2344, 0.237, 0.4314], ["Ga", 0.0036, 0.4805, 0.4304], ["Ga", 0.272, 0.7761, 0.436], ["Ga", 0.4691, 0.9906, 0.4337], ["Ga", 0.8159, 0.2914, 0.4463], ["Ga", 0.5314, 0.4967, 0.4451], ["Ga", 0.7265, 0.728, 0.4302], ["As", 0.1345, 0.377, 0.3864], ["As", 0.3699, 0.127, 0.3884], ["As", 0.1292, 0.8723, 0.3904], ["As", 0.3869, 0.6214, 0.3991], ["As", 0.6439, 0.3733, 0.3963], ["As", 0.8757, 0.1296, 0.3961], ["As", 0.616, 0.8764, 0.3932], ["As", 0.8736, 0.6175, 0.3905], ["Ga", 0.9982, 0.2479, 0.3484], ["Ga", 0.2482, 0.0002, 0.3463], ["Ga", 0.9981, 0.7476, 0.3487], ["Ga", 0.2604, 0.5095, 0.3489], ["Ga", 0.5075, 0.2554, 0.3505], ["Ga", 0.7485, 0.0035, 0.3509], ["Ga", 0.4977, 0.7462, 0.3496], ["Ga", 0.7466, 0.498, 0.3476], ["As", 0.125, 0.125, 0.305], ["As", 0.375, 0.375, 0.305], ["As", 0.125, 0.625, 0.305], ["As", 0.375, 0.875, 0.305], ["As", 0.625, 0.125, 0.305], ["As", 0.875, 0.375, 0.305], ["As", 0.625, 0.625, 0.305], ["As", 0.875, 0.875, 0.305], ["Ga", 0.0, 0.0, 0.2614], ["Ga", 0.25, 0.25, 0.2614], ["Ga", 0.0, 0.5, 0.2614], ["Ga", 0.25, 0.75, 0.2614], ["Ga", 0.5, 0.0, 0.2614], ["Ga", 0.75, 0.25, 0.2614], ["Ga", 0.5, 0.5, 0.2614], ["Ga", 0.75, 0.75, 0.2614], ["As", 0.125, 0.375, 0.2178], ["As", 0.375, 0.125, 0.2178], ["As", 0.125, 0.875, 0.2178], ["As", 0.375, 0.625, 0.2178], ["As", 0.625, 0.375, 0.2178], ["As", 0.875, 0.125, 0.2178], ["As", 0.625, 0.875, 0.2178], ["As", 0.875, 0.625, 0.2178], ["Ga", 0.0, 0.25, 0.1743], ["Ga", 0.25, 0.0, 0.1743], ["Ga", 0.0, 0.75, 0.1743], ["Ga", 0.25, 0.5, 0.1743], ["Ga", 0.5, 0.25, 0.1743], ["Ga", 0.75, 0.0, 0.1743], ["Ga", 0.5, 0.75, 0.1743], ["Ga", 0.75, 0.5, 0.1743], ["As", 0.125, 0.125, 0.1307], ["As", 0.375, 0.375, 0.1307], ["As", 0.125, 0.625, 0.1307], ["As", 0.375, 0.875, 0.1307], ["As", 0.625, 0.125, 0.1307], ["As", 0.875, 0.375, 0.1307], ["As", 0.625, 0.625, 0.1307], ["As", 0.875, 0.875, 0.1307], ["Ga", 0.9878, 0.0107, 0.0897], ["Ga", 0.2387, 0.2686, 0.0855], ["Ga", 0.9972, 0.5088, 0.0826], ["Ga", 0.2464, 0.7548, 0.0889], ["Ga", 0.4932, 0.0042, 0.089], ["Ga", 0.7489, 0.2563, 0.0879], ["Ga", 0.494, 0.5051, 0.0884], ["Ga", 0.7494, 0.7571, 0.0855], ["As", 0.126, 0.3984, 0.0346], ["As", 0.3725, 0.1412, 0.0464], ["As", 0.12, 0.8898, 0.0498], ["As", 0.3746, 0.6373, 0.0459], ["As", 0.6274, 0.3945, 0.0443], ["As", 0.8688, 0.1319, 0.0453], ["As", 0.6181, 0.886, 0.0467], ["As", 0.8838, 0.6515, 0.0359], ["Ga", 0.9999, 0.2476, 0.0012], ["Ga", 0.2289, 0.0295, 0.0093], ["Ga", 0.0282, 0.7909, 0.9923], ["Ga", 0.2493, 0.5623, 0.9919], ["Ga", 0.5359, 0.2303, 0.0105], ["Ga", 0.7241, 0.0227, 0.0027], ["Ga", 0.5066, 0.7552, 0.0032], ["Ga", 0.7243, 0.5476, 0.0013], ["O", 0.3794, 0.2442, 0.8664], ["O", 0.1125, 0.9339, 0.754], ["Al", 0.2097, 0.9846, 0.597], ["Al", 0.7382, 0.5308, 0.6649], ["O", 0.7531, 0.5549, 0.6106], ["Al", 0.3907, 0.8499, 0.6534], ["O", 0.292, 0.1016, 0.7386], ["Al", 0.0868, 0.1275, 0.8563], ["O", 0.2335, 0.9597, 0.9561], ["O", 0.0025, 0.2035, 0.6262], ["O", 0.3531, 0.903, 0.4608], ["O", 0.1074, 0.1451, 0.4505], ["Al", 0.9706, 0.4906, 0.5144], ["Al", 0.8244, 0.0412, 0.8295], ["O", 0.6466, 0.9377, 0.5721], ["O", 0.0292, 0.1497, 0.9074], ["O", 0.371, 0.7119, 0.6817], ["Al", 0.6095, 0.593, 0.7417], ["Al", 0.6957, 0.0447, 0.6646], ["Al", 0.1574, 0.6987, 0.8563], ["N", 0.8615, 0.9231, 0.8666], ["Al", 0.8905, 0.4588, 0.7582], ["Al", 0.6315, 0.1326, 0.9242], ["Al", 0.3046, 0.8749, 0.5138], ["O", 0.7085, 0.1527, 0.8273], ["O", 0.5114, 0.7872, 0.6264], ["O", 0.8771, 0.7739, 0.6055], ["Al", 0.2793, 0.2423, 0.8273], ["O", 0.9528, 0.1366, 0.8269], ["O", 0.8709, 0.6014, 0.5347], ["O", 0.6408, 0.6148, 0.4619], ["Al", 0.6088, 0.342, 0.5239], ["N", 0.2202, 0.0857, 0.8206], ["Al", 0.4316, 0.4409, 0.5967], ["O", 0.6034, 0.9701, 0.9086], ["Al", 0.4095, 0.9913, 0.7357], ["N", 0.4344, 0.2464, 0.692], ["Al", 0.7487, 0.303, 0.8281], ["O", 0.0734, 0.4067, 0.7664], ["Al", 0.7321, 0.8809, 0.7429], ["Al", 0.9163, 0.0968, 0.653], ["O", 0.7491, 0.9866, 0.7833], ["O", 0.3011, 0.5293, 0.4822], ["Al", 0.1216, 0.5624, 0.7741], ["O", 0.9659, 0.5956, 0.7637], ["O", 0.2004, 0.967, 0.5411], ["O", 0.2184, 0.7546, 0.492], ["O", 0.59, 0.1793, 0.5399], ["O", 0.8749, 0.5779, 0.6824], ["O", 0.0014, 0.9946, 0.6813], ["Al", 0.2191, 0.8292, 0.7725], ["O", 0.5175, 0.7036, 0.9002], ["Al", 0.4271, 0.1273, 0.6551], ["O", 0.4201, 0.8197, 0.9588], ["Al", 0.8409, 0.9141, 0.4938], ["O", 0.7513, 0.5301, 0.753], ["O", 0.5016, 0.0958, 0.7636], ["O", 0.2248, 0.297, 0.4864], ["O", 0.1658, 0.3046, 0.6854], ["O", 0.9919, 0.9471, 0.4826], ["O", 0.6176, 0.6614, 0.9768], ["O", 0.2057, 0.8241, 0.8261], ["Al", 0.6623, 0.284, 0.6221], ["O", 0.8739, 0.3584, 0.8011], ["O", 0.7893, 0.9222, 0.9669], ["O", 0.4212, 0.9832, 0.6808], ["O", 0.1156, 0.5322, 0.5401], ["Al", 0.9681, 0.8829, 0.6355], ["Al", 0.9287, 0.2384, 0.5745], ["Al", 0.1634, 0.0769, 0.7668], ["Al", 0.2677, 0.8083, 0.9437], ["N", 0.0152, 0.1601, 0.5369], ["O", 0.0595, 0.1892, 0.757], ["O", 0.28, 0.5302, 0.7479], ["O", 0.655, 0.7042, 0.5542], ["Al", 0.7602, 0.9296, 0.9147], ["Al", 0.6351, 0.55, 0.5754], ["O", 0.4892, 0.389, 0.4889], ["O", 0.3707, 0.9188, 0.8838], ["O", 0.9595, 0.3901, 0.5638], ["Al", 0.7166, 0.4082, 0.9079], ["O", 0.7424, 0.0203, 0.481], ["O", 0.0164, 0.8964, 0.9451], ["O", 0.0285, 0.7781, 0.6727], ["O", 0.8027, 0.6895, 0.8175], ["Al", 0.5089, 0.3856, 0.6851], ["Al", 0.0581, 0.3111, 0.7236], ["O", 0.1273, 0.2812, 0.8393], ["N", 0.612, 0.1271, 0.9788], ["O", 0.674, 0.4888, 0.5279], ["O", 0.3596, 0.8659, 0.7582], ["Al", 0.544, 0.8104, 0.5721], ["O", 0.4243, 0.8441, 0.5433], ["Al", 0.402, 0.2136, 0.7443], ["Al", 0.0689, 0.241, 0.4926], ["Al", 0.792, 0.8942, 0.5862], ["Al", 0.6457, 0.0949, 0.58], ["Al", 0.0808, 0.4655, 0.586], ["O", 0.1614, 0.7102, 0.745], ["O", 0.7067, 0.2694, 0.4867], ["Al", 0.4931, 0.3376, 0.8724], ["O", 0.606, 0.3732, 0.8325], ["O", 0.5132, 0.4606, 0.7322], ["O", 0.8185, 0.3232, 0.8799], ["Al", 0.0115, 0.6237, 0.666], ["O", 0.6081, 0.6086, 0.6822], ["O", 0.126, 0.9774, 0.8828], ["O", 0.78, 0.1063, 0.9112], ["Al", 0.6613, 0.645, 0.9224], ["O", 0.2665, 0.1238, 0.6246], ["Al", 0.1798, 0.6057, 0.4975], ["Al", 0.2594, 0.9539, 0.8513], ["O", 0.3458, 0.391, 0.5583], ["O", 0.1083, 0.1252, 0.985], ["Al", 0.6397, 0.1257, 0.4903], ["Al", 0.032, 0.9979, 0.5387], ["O", 0.598, 0.2921, 0.9105], ["O", 0.6745, 0.5399, 0.8794], ["O", 0.7874, 0.7709, 0.4821], ["O", 0.8802, 0.8227, 0.7405], ["Al", 0.8886, 0.2177, 0.9148], ["N", 0.819, 0.9824, 0.6316], ["O", 0.7754, 0.2142, 0.5899], ["Al", 0.7631, 0.2884, 0.7075], ["Al", 0.8774, 0.628, 0.5886], ["N", 0.9523, 0.3653, 0.4729], ["Al", 0.2412, 0.4338, 0.6627], ["O", 0.7997, 0.1598, 0.6809], ["Al", 0.8462, 0.7563, 0.8603], ["Al", 0.3882, 0.6035, 0.9049], ["Al", 0.0015, 0.8851, 0.891], ["O", 0.0111, 0.7391, 0.8735], ["O", 0.4448, 0.4913, 0.8706], ["O", 0.9023, 0.2923, 0.9604], ["O", 0.2631, 0.7059, 0.898], ["Al", 0.0118, 0.2806, 0.8022], ["O", 0.6982, 0.2463, 0.7531], ["O", 0.7422, 0.507, 0.9473], ["O", 0.5079, 0.1045, 0.4676], ["Al", 0.6549, 0.1142, 0.7748], ["N", 0.397, 0.4706, 0.6526], ["O", 0.0428, 0.5821, 0.4724], ["O", 0.7576, 0.7578, 0.9059], ["Al", 0.1552, 0.2317, 0.6347], ["O", 0.2725, 0.8737, 0.6235], ["O", 0.0537, 0.9646, 0.5986], ["N", 0.6749, 0.3753, 0.6691], ["O", 0.8821, 0.9304, 0.5454], ["O", 0.3587, 0.3183, 0.7839], ["Al", 0.2593, 0.6422, 0.7101], ["O", 0.4962, 0.5845, 0.5953], ["O", 0.1566, 0.5606, 0.6786], ["O", 0.5112, 0.5782, 0.7929], ["Al", 0.0105, 0.8754, 0.717], ["Al", 0.1005, 0.0366, 0.9398], ["O", 0.5798, 0.3764, 0.586], ["O", 0.6751, 0.738, 0.7497], ["Al", 0.4062, 0.4704, 0.7706], ["Al", 0.7267, 0.6395, 0.5092], ["O", 0.9072, 0.3518, 0.7164], ["O", 0.1653, 0.5813, 0.8243], ["N", 0.5834, 0.1315, 0.631], ["Al", 0.5731, 0.53, 0.8391], ["O", 0.6576, 0.972, 0.7092], ["Al", 0.4893, 0.8621, 0.9095], ["O", 0.1738, 0.3801, 0.6159], ["O", 0.3471, 0.5324, 0.9495], ["Al", 0.8278, 0.6796, 0.7651], ["Al", 0.3363, 0.3977, 0.5056], ["O", 0.1725, 0.7127, 0.9748], ["Al", 0.4816, 0.6336, 0.6489], ["O", 0.0102, 0.5801, 0.6132]]}, "structure_after_r2scan": {"lattice_angstrom": [[11.336, 0.0, 0.0], [0.0, 11.336, 0.0], [0.0, 0.0, 32.525]], "sites_fractional": [["Ga", 0.0249, 0.0033, 0.4316], ["Ga", 0.235, 0.2263, 0.4304], ["Ga", 0.0043, 0.4688, 0.4294], ["Ga", 0.2729, 0.7666, 0.435], ["Ga", 0.4683, 0.9814, 0.4325], ["Ga", 0.8173, 0.281, 0.4451], ["Ga", 0.5284, 0.4855, 0.4455], ["Ga", 0.7245, 0.7162, 0.4303], ["As", 0.1372, 0.3695, 0.3857], ["As", 0.3707, 0.1196, 0.3875], ["As", 0.1309, 0.8649, 0.3898], ["As", 0.388, 0.6148, 0.3985], ["As", 0.6449, 0.367, 0.3962], ["As", 0.876, 0.1213, 0.3955], ["As", 0.6176, 0.8686, 0.3936], ["As", 0.8746, 0.6104, 0.391], ["Ga", 0.9964, 0.2444, 0.3483], ["Ga", 0.2456, 0.9969, 0.3459], ["Ga", 0.9961, 0.7441, 0.3486], ["Ga", 0.2592, 0.5074, 0.3487], ["Ga", 0.5067, 0.2527, 0.3505], ["Ga", 0.7465, 0.9995, 0.3507], ["Ga", 0.4967, 0.7437, 0.3493], ["Ga", 0.7449, 0.4953, 0.3476], ["As", 0.125, 0.125, 0.305], ["As", 0.375, 0.375, 0.305], ["As", 0.125, 0.625, 0.305], ["As", 0.375, 0.875, 0.305], ["As", 0.625, 0.125, 0.305], ["As", 0.875, 0.375, 0.305], ["As", 0.625, 0.625, 0.305], ["As", 0.875, 0.875, 0.305], ["Ga", 0.0, 0.0, 0.2614], ["Ga", 0.25, 0.25, 0.2614], ["Ga", 0.0, 0.5, 0.2614], ["Ga", 0.25, 0.75, 0.2614], ["Ga", 0.5, 0.0, 0.2614], ["Ga", 0.75, 0.25, 0.2614], ["Ga", 0.5, 0.5, 0.2614], ["Ga", 0.75, 0.75, 0.2614], ["As", 0.125, 0.375, 0.2178], ["As", 0.375, 0.125, 0.2178], ["As", 0.125, 0.875, 0.2178], ["As", 0.375, 0.625, 0.2178], ["As", 0.625, 0.375, 0.2178], ["As", 0.875, 0.125, 0.2178], ["As", 0.625, 0.875, 0.2178], ["As", 0.875, 0.625, 0.2178], ["Ga", 0.0, 0.25, 0.1743], ["Ga", 0.25, 0.0, 0.1743], ["Ga", 0.0, 0.75, 0.1743], ["Ga", 0.25, 0.5, 0.1743], ["Ga", 0.5, 0.25, 0.1743], ["Ga", 0.75, 0.0, 0.1743], ["Ga", 0.5, 0.75, 0.1743], ["Ga", 0.75, 0.5, 0.1743], ["As", 0.125, 0.125, 0.1307], ["As", 0.375, 0.375, 0.1307], ["As", 0.125, 0.625, 0.1307], ["As", 0.375, 0.875, 0.1307], ["As", 0.625, 0.125, 0.1307], ["As", 0.875, 0.375, 0.1307], ["As", 0.625, 0.625, 0.1307], ["As", 0.875, 0.875, 0.1307], ["Ga", 0.9921, 0.0062, 0.0894], ["Ga", 0.2423, 0.263, 0.0853], ["Ga", 0.0004, 0.5034, 0.0827], ["Ga", 0.2497, 0.7508, 0.0888], ["Ga", 0.4963, 0.0006, 0.0887], ["Ga", 0.7522, 0.2515, 0.0876], ["Ga", 0.4971, 0.5007, 0.0884], ["Ga", 0.7526, 0.752, 0.0858], ["As", 0.1275, 0.3881, 0.0342], ["As", 0.3742, 0.1338, 0.0451], ["As", 0.1215, 0.8814, 0.0492], ["As", 0.3754, 0.6293, 0.0459], ["As", 0.6277, 0.3849, 0.044], ["As", 0.8705, 0.1235, 0.0447], ["As", 0.6186, 0.8762, 0.0467], ["As", 0.8855, 0.6428, 0.036], ["Ga", 0.0042, 0.2341, 0.0001], ["Ga", 0.2327, 0.0178, 0.0084], ["Ga", 0.0292, 0.7758, 0.9928], ["Ga", 0.2506, 0.5461, 0.9929], ["Ga", 0.5407, 0.2182, 0.0095], ["Ga", 0.7292, 0.0072, 0.0027], ["Ga", 0.5101, 0.7417, 0.003], ["Ga", 0.7274, 0.5348, 0.0018], ["O", 0.383, 0.221, 0.8658], ["O", 0.1152, 0.9065, 0.7532], ["Al", 0.212, 0.9599, 0.5964], ["Al", 0.7431, 0.5048, 0.664], ["O", 0.7587, 0.5297, 0.6097], ["Al", 0.3931, 0.8236, 0.6526], ["O", 0.2964, 0.0735, 0.7374], ["Al", 0.0908, 0.1002, 0.855], ["O", 0.2369, 0.9418, 0.9557], ["O", 0.0039, 0.1787, 0.6251], ["O", 0.3557, 0.8915, 0.4607], ["O", 0.1082, 0.1338, 0.4487], ["Al", 0.9757, 0.4733, 0.5131], ["Al", 0.8273, 0.0152, 0.8288], ["O", 0.65, 0.9141, 0.5709], ["O", 0.0318, 0.1253, 0.9058], ["O", 0.3738, 0.685, 0.6808], ["Al", 0.614, 0.5656, 0.7415], ["Al", 0.6991, 0.0159, 0.6628], ["Al", 0.1602, 0.6738, 0.8565], ["N", 0.8644, 0.8992, 0.8665], ["Al", 0.8949, 0.4313, 0.7575], ["Al", 0.636, 0.1108, 0.9247], ["Al", 0.3083, 0.8569, 0.5132], ["O", 0.7131, 0.1288, 0.8267], ["O", 0.5144, 0.7628, 0.6257], ["O", 0.8826, 0.7493, 0.6036], ["Al", 0.2835, 0.2151, 0.8267], ["O", 0.9571, 0.1082, 0.8253], ["O", 0.874, 0.5805, 0.5337], ["O", 0.6402, 0.6017, 0.4618], ["Al", 0.6111, 0.3224, 0.5224], ["N", 0.2249, 0.059, 0.8193], ["Al", 0.4366, 0.417, 0.5962], ["O", 0.6078, 0.9485, 0.9093], ["Al", 0.413, 0.9626, 0.7347], ["N", 0.4383, 0.2203, 0.691], ["Al", 0.7519, 0.2795, 0.8287], ["O", 0.0752, 0.3808, 0.7651], ["Al", 0.7345, 0.8533, 0.7422], ["Al", 0.9189, 0.0703, 0.6519], ["O", 0.7495, 0.9602, 0.7828], ["O", 0.308, 0.5132, 0.4814], ["Al", 0.1241, 0.5358, 0.7743], ["O", 0.9683, 0.5688, 0.7642], ["O", 0.2036, 0.9469, 0.5405], ["O", 0.2224, 0.7382, 0.4908], ["O", 0.594, 0.1566, 0.5383], ["O", 0.8808, 0.5483, 0.6816], ["O", 0.0038, 0.969, 0.6806], ["Al", 0.2211, 0.801, 0.7718], ["O", 0.5206, 0.6818, 0.9005], ["Al", 0.4315, 0.1012, 0.6541], ["O", 0.4221, 0.8018, 0.9582], ["Al", 0.8452, 0.896, 0.4928], ["O", 0.7558, 0.5033, 0.7527], ["O", 0.5052, 0.0668, 0.7628], ["O", 0.225, 0.2834, 0.4858], ["O", 0.168, 0.278, 0.684], ["O", 0.9954, 0.9305, 0.4812], ["O", 0.6211, 0.6464, 0.977], ["O", 0.2088, 0.7976, 0.8254], ["Al", 0.6664, 0.2586, 0.6208], ["O", 0.8771, 0.3301, 0.8003], ["O", 0.7934, 0.9033, 0.9676], ["O", 0.4244, 0.957, 0.6797], ["O", 0.1211, 0.5126, 0.5389], ["Al", 0.9706, 0.8578, 0.6345], ["Al", 0.9315, 0.217, 0.5732], ["Al", 0.1678, 0.0496, 0.7656], ["Al", 0.2693, 0.7884, 0.9446], ["N", 0.0179, 0.1406, 0.5353], ["O", 0.0645, 0.1625, 0.7558], ["O", 0.285, 0.5027, 0.7478], ["O", 0.6586, 0.6825, 0.5543], ["Al", 0.7648, 0.9078, 0.9152], ["Al", 0.64, 0.527, 0.5747], ["O", 0.4916, 0.3709, 0.488], ["O", 0.3786, 0.8976, 0.8812], ["O", 0.9641, 0.3692, 0.5626], ["Al", 0.7219, 0.3871, 0.9089], ["O", 0.7457, 0.0006, 0.4792], ["O", 0.0193, 0.8774, 0.9447], ["O", 0.03, 0.7522, 0.6719], ["O", 0.8063, 0.6655, 0.818], ["Al", 0.513, 0.3595, 0.6843], ["Al", 0.0611, 0.284, 0.7224], ["O", 0.131, 0.2538, 0.8378], ["N", 0.6168, 0.1116, 0.9791], ["O", 0.6761, 0.4693, 0.5266], ["O", 0.3609, 0.837, 0.7565], ["Al", 0.5471, 0.7876, 0.5716], ["O", 0.4276, 0.8223, 0.5427], ["Al", 0.4067, 0.1855, 0.7432], ["Al", 0.0699, 0.2256, 0.4917], ["Al", 0.7958, 0.8687, 0.5847], ["Al", 0.6483, 0.0711, 0.5781], ["Al", 0.0869, 0.4428, 0.5844], ["O", 0.164, 0.6813, 0.7446], ["O", 0.7113, 0.2526, 0.486], ["Al", 0.4963, 0.3145, 0.8728], ["O", 0.6086, 0.3493, 0.8327], ["O", 0.5178, 0.4347, 0.7314], ["O", 0.8212, 0.3019, 0.8796], ["Al", 0.0165, 0.597, 0.6652], ["O", 0.6131, 0.5826, 0.6815], ["O", 0.1305, 0.9527, 0.8817], ["O", 0.7842, 0.085, 0.9113], ["Al", 0.6641, 0.6236, 0.9227], ["O", 0.2686, 0.0988, 0.6234], ["Al", 0.1851, 0.5886, 0.4963], ["Al", 0.2637, 0.9276, 0.8501], ["O", 0.3493, 0.3723, 0.5575], ["O", 0.1116, 0.1103, 0.9835], ["Al", 0.6458, 0.1086, 0.4885], ["Al", 0.0352, 0.9791, 0.5374], ["O", 0.6023, 0.2709, 0.9108], ["O", 0.678, 0.5172, 0.8798], ["O", 0.7901, 0.753, 0.482], ["O", 0.8832, 0.7958, 0.7403], ["Al", 0.893, 0.196, 0.9138], ["N", 0.8227, 0.9549, 0.6306], ["O", 0.7787, 0.1899, 0.5886], ["Al", 0.7655, 0.2604, 0.7064], ["Al", 0.8827, 0.6031, 0.5877], ["N", 0.9547, 0.3515, 0.4718], ["Al", 0.2451, 0.4069, 0.6617], ["O", 0.8013, 0.1328, 0.6793], ["Al", 0.8494, 0.7323, 0.8609], ["Al", 0.3914, 0.5828, 0.9056], ["Al", 0.0051, 0.8622, 0.8909], ["O", 0.0142, 0.7158, 0.8736], ["O", 0.4481, 0.4686, 0.8716], ["O", 0.9085, 0.2757, 0.9582], ["O", 0.2655, 0.6853, 0.8985], ["Al", 0.0149, 0.2524, 0.801], ["O", 0.698, 0.2183, 0.7513], ["O", 0.7437, 0.4882, 0.9482], ["O", 0.5152, 0.0977, 0.4641], ["Al", 0.6572, 0.089, 0.775], ["N", 0.4009, 0.4448, 0.6519], ["O", 0.0477, 0.5674, 0.4716], ["O", 0.7617, 0.7359, 0.9065], ["Al", 0.1567, 0.2063, 0.6331], ["O", 0.276, 0.8486, 0.6224], ["O", 0.0567, 0.9409, 0.598], ["N", 0.6789, 0.3494, 0.6679], ["O", 0.8856, 0.9115, 0.5444], ["O", 0.3636, 0.29, 0.783], ["Al", 0.2639, 0.6142, 0.7101], ["O", 0.5017, 0.56, 0.5952], ["O", 0.1609, 0.5334, 0.6783], ["O", 0.5156, 0.55, 0.7928], ["Al", 0.0123, 0.8497, 0.7162], ["Al", 0.1036, 0.0168, 0.9394], ["O", 0.5843, 0.3525, 0.5848], ["O", 0.6781, 0.7105, 0.7499], ["Al", 0.4117, 0.4425, 0.7701], ["Al", 0.7296, 0.6209, 0.5086], ["O", 0.9095, 0.3228, 0.7159], ["O", 0.1672, 0.5563, 0.8244], ["N", 0.5866, 0.1058, 0.6294], ["Al", 0.576, 0.506, 0.8396], ["O", 0.6622, 0.9398, 0.7068], ["Al", 0.4926, 0.8411, 0.9092], ["O", 0.1773, 0.3548, 0.6147], ["O", 0.3501, 0.5156, 0.9509], ["Al", 0.8308, 0.6529, 0.7657], ["Al", 0.3392, 0.3802, 0.5049], ["O", 0.1728, 0.6961, 0.9756], ["Al", 0.4862, 0.6083, 0.6486], ["O", 0.0156, 0.5557, 0.6123]]}, "definitions": "The barrier for holes is the channel's valence edge less the insulator's, and that for electrons is the insulator's conduction edge less the channel's. By our own rule, the glass's valence edge passes over one filled level for every 20 anions, which in oxides usually puts it 0.2 to 0.7 eV under the highest, and with nitrogen can put it further. Its conduction edge passes over up to as many empty levels that are spread over fewer than ten atoms.", "run_times": ["r²SCAN and HSE06 on the channel's crystal in our DFT code (8 atoms): 46 s on 16 vCPUs (Intel Xeon).", "melt, quench and vibrations of the glass with PET-MAD, 6 runs (124 atoms): 1,336 to 3,092 s each on 4 vCPUs (AMD EPYC, Intel Xeon).", "r²SCAN relaxation of the glass in our DFT code, 6 runs (124 atoms): 96 to 401 s each on 16 vCPUs (AMD EPYC, Intel Xeon).", "levels of the glass in our DFT code, once with HSE06 and twice with dielectric-dependent PBE0, 6 runs (124 atoms): 102 to 258 s each on 16 vCPUs (AMD EPYC, Intel Xeon).", "melt and quench of the insulator on the channel with PET-MAD, 10 runs (260 atoms): 864 to 1,653 s each on 16 vCPUs (AMD EPYC, Intel Xeon).", "r²SCAN relaxation of the stack in our DFT code, 10 runs (260 atoms): 162 to 872 s each on 16 vCPUs (Intel Xeon)."]}